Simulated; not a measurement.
{"formula": "BaPtNpO6", "space_group": "P312", "property": "refractive index and optical absorption", "method": {"name": "r²SCAN by independent particles, moved to HSE06's gap, without excitons, local fields, phonons or spin–orbit coupling", "program": "dft", "known_error": "We have no test on magnets, and in our tests on 54 other crystals with direct gaps over 1.2 eV, it missed the refractive index measured below the gap by 3% on average."}, "notes": ["Spin–orbit coupling, which is left out, splits a partly filled f shell, and may change the gap and this spectrum markedly.", "The onsets share the error of HSE06's gap. We have no test on such magnets, and in our tests on four magnetic dioxides of actinides HSE06 missed the measured gap by 0.3 eV on average.", "Coordinates of k are in the reciprocal axes of the conventional cell.", "The remaining notes are on the crystal's structure and ground state.", "A partly filled 5f shell has several states in r²SCAN, and a calculation can end in one that is up to 0.1 eV per atom above the lowest, with another gap and another ranking of the magnetic orders.", "The ground state's moments on neptunium are the spins alone, without the orbital moments that spin–orbit coupling brings. The real moments on neptunium, and their order, may be quite different, or they may vanish.", "r²SCAN puts the filled 5f levels of neptunium too high and the empty ones too low, so the real gap may be much wider than r²SCAN's, as it was by 1.5 to 2 eV in our tests of three dioxides.", "With spin–orbit coupling a gap in r²SCAN is usually too narrow, so it needn't be nearer the real one than the gap without.", "r²SCAN can choose the wrong magnetic order, or give one to a crystal that really has none."], "caution": "The crystal's structure or ground state is in some doubt; see the notes after the results.", "values": {"refractive_index_at_long_wavelengths": 2.18, "electronic_permittivity": 4.74, "refractive_index_at_589_nm": 2.28, "refractive_index_at_589_nm_by_polarisation": {"across c": 2.36, "along c": 2.1}, "birefringence_at_long_wavelengths": 0.209, "birefringence_at_589_nm": 0.26, "abbe_number": 14, "onset_of_direct_absorption_at_1_per_μm_eV": 3.08, "onset_above_band_gap_eV": 0.13, "onset_of_direct_absorption_at_10_per_μm_eV": 3.42, "direct_absorption_at_589_nm_per_μm": 0, "efficiency_of_an_ideal_solar_cell_0.5_μm_thick_by_direct_absorption_percent": 3.8}, "structure": {"cell": {"a": 5.332, "c": 5.977}, "sites": [["Ba", "1a", 0, 0, 0], ["Pt", "1d", "1/3", "2/3", 0.5], ["Np", "1f", "2/3", "1/3", 0.5], ["O", "6l", 0.0081, 0.3668, 0.691]], "relaxed_in": "r²SCAN", "starting_structure": "a calculated one from the Alexandria database"}, "ground_state": {"method": "r²SCAN", "program": "dft", "energy_above_hull_meV_per_atom": 72, "magnetic_order": "ferromagnetic", "kind_of_order_is_decided_in_this_method": false}, "notes_on_the_results": {"notes": ["Every transition is moved up by 1.18 eV, which makes the least direct gap 2.98 eV, as in HSE06. The band gap in HSE06 is 2.96 eV, and without phonons nothing is absorbed between the two.", "The transition across r²SCAN's least direct gap, at a point near k = (0, 0, 0.38), is weak: its Kane energy 2|p|²/m is 0.02 eV, as a mean over polarisations (0.00 across c and 0.05 along c). That is summed over the 2 transitions within about 0.03 eV of the lowest. The first transition at that point whose mean Kane energy is 1 eV or more lies 1.45 eV higher.", "The polarisations' onsets lie close together: their spread, from where one reaches 1 per μm to where all do, is 0.06 eV.", "Up to 10 eV, the mean ε₂, smoothed by 0.1 eV, has 6 peaks, of which the lowest in energy and the most prominent are 3.9 at 4.9 eV, 6.0 at 7.2 eV, 4.6 at 7.9 eV and 4.4 at 8.8 eV.", "Sunlight (AM1.5G) offers 2.1 mA/cm² above the band gap of 2.96 eV, of which a film 500 nm thick on a mirror, with no reflection at its front, absorbs 1.6. With only the radiative loss of a perfect absorber with that gap, a film's efficiency would be 3.8%.", "In a magnet one shift for all transitions is crude, and those within an ion's own shell, which colour many such crystals, are missing. With Np, spin–orbit coupling could lower the edge by anything from almost nothing to about 1.2 eV, and no value from this spectrum is corrected for that. If p, d or f levels of Pt and Np form a band edge, spin–orbit coupling mixes them, which can brighten a weak or forbidden transition, though not one that parity forbids. r²SCAN misplaces the f levels of Np, so the transitions from or to them are unreliable.", "The remaining notes are on the crystal's structure and ground state.", "The magnetic order is undecided, since the lowest states are too close to rank with confidence."]}, "run_times": {"this_property": ["HSE06 single point with band energies, 2 runs (9 atoms, 4×4×4 k-mesh, bands at 3 k-points, spin-polarised): 73 s to 2.1 min each on 16 vCPUs (Intel Xeon).", "PBEsol+U single point, 2 runs (9 atoms, 3×3×3 k-mesh, spin-polarised): 9 to 31 s each on 4 vCPUs (Intel Xeon).", "PBEsol+U search for the lowest filling of the orbitals (9 atoms, 3×3×3 k-mesh, spin-polarised, light settings): 16 s on 4 vCPUs (AMD EPYC).", "r²SCAN single point with independent-particle optics, 2 runs (9 atoms, 392 k-points, spin-polarised): 66 s (1 k-point for the optics, 37 empty bands) and 21 min (53 empty bands, k·p interpolation between the k-points) on 4 vCPUs.", "Together these used 2.4 vCPU-hours."]}}